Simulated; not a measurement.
{"formula": "NiF2", "space_group": "P4_2/mnm", "property": "relaxed structure and ground state", "method": {"name": "PBE", "program": "dft", "in_general": "The crystal is relaxed with density functional theory in a plane-wave PAW code, using PBE, a GGA functional, with spin. DFT starts from a learned potential's guess (PET-MAD or PET-OMat) where that lies near the starting structure, and from the starting structure too where the guess goes far. A few collinear magnetic orders are tried wherever a moment survives, and the relaxation keeps the starting symmetry unless such an order lowers it. All this is at 0 K, for perfectly ordered crystals, without zero-point energy, spin–orbit coupling, a Hubbard U or long-range dispersion forces."}, "values": {"volume_Å3_per_atom": 11.49, "density_g_per_cm3": 4.66, "formation_energy_eV_per_atom": -1.707, "band_gap_eV": 1.34, "least_direct_gap_eV": 1.39, "magnetic_order": "antiferromagnetic", "net_spin_moment_μB_per_formula_unit": 0.0, "largest_atomic_spin_moment_μB": 1.61}, "structure": {"cell": {"a": 4.72, "c": 3.095}, "sites": [["Ni", "2a", 0, 0, 0], ["F", "4f", 0.3033, 0.3033, 0]], "relaxed_in": "PBE", "starting_structure": "a measured one from the Crystallography Open Database", "before_relaxation": {"space_group": "P4_2/mnm", "cell": {"a": 4.65, "c": 3.084}, "sites": [["Ni", "2a", 0, 0, 0], ["F", "4f", 0.3036, 0.3036, 0]]}}, "measured": ["Measured at an unlisted temperature: a = 4.650 Å and c = 3.084 Å (Costa et al., Acta Crystallographica B, 1993; COD 2100985). The relaxed volume is 3.4% larger. In the measured cell, the relaxed fractional coordinates put every atom within 0.01 Å of its measured place."], "notes_on_the_results": {"notes": ["Relaxed NiF₂: space group P4_2/mnm, 6 atoms in the primitive cell, 11.49 Å³ per atom, 4.66 g/cm³", "Neighbours: Ni has 6 F (2 at 2.02 and 4 at 2.03 Å) [NiF₆ octahedron, angles 81 to 99°]. F has 3 Ni (1 at 2.02 and 2 at 2.03 Å). The shortest Ni–Ni distance is 3.10 Å.", "Formation energy: −1.707 eV per atom, from ferromagnetic fcc Ni (space group Fm-3m) and F₂ molecules.", "Magnetism: antiferromagnetic, with no net moment. Spins are parallel out to 3.10 Å, and opposed in all of the Ni–Ni pairs at 3.68 Å and in none at 4.72 Å. The spins form alternating (100) layers, 2.4 Å apart. The moments within atomic spheres, whose radii are about 0.4 of each atom's shortest bond and so grow with it, are Ni ±1.61, F ±0.04 μB.", "This is the lowest state found from ten collinear starts. On the structure relaxed from parallel spins, rougher runs with fewer k-points give the states these energies in meV per Ni, by the share of Ni–Ni pairs that are opposed: this order (none at 3.12 Å, all at 3.68 Å and none at 4.71 Å), −57; half at 3.12 Å, 3/4 at 3.68 Å and none at 4.71 Å, −48; all at 3.12 Å, half at 3.68 Å and half at 4.71 Å, −38; all at 3.12 Å, half at 3.68 Å and none at 4.71 Å, −37; parallel, 0. With each relaxed and with the full k-points, this state lies 59 meV per Ni below parallel spins. The list leaves out further states, from −36 up.", "Band gap (PBE): 1.34 eV, indirect, from Γ to M. The least direct gap is 1.39 eV, at M."]}, "run_times": {"this_calculation": ["PBE single point, 16 runs: from 2 s (6 atoms, 160 k-points, light settings) to 28 s (24 atoms, 50 k-points, spin-polarised, light settings) on 4 vCPUs (AMD EPYC), summing to 3.2 min.", "PBE relaxation, 2 runs (6 atoms, spin-polarised): 22 s (128 k-points, 4 steps) and 29 s (300 k-points, 5 steps) on 4 vCPUs (AMD EPYC).", "PBE single point with band energies, 2 runs (6 atoms, 512 k-points, spin-polarised): 19 s (bands at 8 k-points) and 28 s (bands at 138 k-points) on 4 vCPUs (AMD EPYC).", "Together these used 19 vCPU-minutes."]}}